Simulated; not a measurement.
{"formula": "Ba2SrCaSb2O", "space_group": "Immm", "property": "lattice thermal conductivity", "of": {"temperature_K": 600}, "method": {"name": "the phonons' Boltzmann equation with three-phonon, four-phonon and isotope scattering, and wave-like tunnelling between branches, on forces from r²SCAN+rVV10", "program": "The DFT code, phono3py 4.13 and FourPhonon 1.3, with our own scripts for the force constants", "known_error": "In our tests near 300 K, some in PBEsol, crystals that were too anharmonic for this method or had imaginary modes came out at 0.3 to 4 times the measured value."}, "notes": ["Sr and Ca are ordered here on sites with like surroundings, over which a real sample may mix them at random. The conductivity is the ordered model's. Scattering by disorder is left out, so the disordered alloy's may be several times lower, above all where it mixes unlike masses.", "Wavevectors q are in the reciprocal axes of the conventional cell.", "The values leave out spin–orbit coupling.", "The remaining notes are on the crystal's structure and ground state.", "Without spin–orbit coupling, a narrow gap in r²SCAN+rVV10 of a compound of Sb, Te, Hg or Tl can be too wide as well as too narrow.", "With spin–orbit coupling a gap in r²SCAN+rVV10 is usually too narrow, so it needn't be nearer the real one than the gap without."], "caution": "Some of these results are doubtful; see the notes after them.", "values": {"conductivity_W_per_m_K": null}, "structure": {"cell": {"a": 4.924, "b": 5.021, "c": 17.775}, "sites": [["Ba", "4i", 0, 0, 0.3338], ["Sr", "2b", 0, 0.5, 0.5], ["Ca", "2d", 0.5, 0, 0.5], ["Sb", "4i", 0, 0, 0.1302], ["O", "2c", 0.5, 0.5, 0]], "relaxed_in": "r²SCAN+rVV10", "starting_structure": "a calculated one from the Open Quantum Materials Database"}, "ground_state": {"method": "r²SCAN+rVV10", "program": "dft", "energy_above_hull_meV_per_atom": 9, "magnetic_order": "none"}, "notes_on_the_results": {"notes": ["The conductivity isn't settled, since at 600 K the calculated widths of its phonons are on average 10.6% of their frequencies, and we trust this perturbation theory only up to 8%. Without four-phonon scattering, whose calculated rates are unsure once they are so high, the mean width would be 5.7%. The fitted force constants give no imaginary phonon.", "The solution itself came to 1.11 W/(m K), as a mean over directions. That and the figures below may be far off, and count as no values. In our tests, crystals that were too anharmonic mostly came out at 0.4 to 0.9 times their measured conductivities, but CuI at 4 times. The force constants were fitted to the forces in 148 randomly displaced supercells, with Born charges found by perturbation theory with r²SCAN.", "By direction, the solution came to 1.35 W/(m K) along a, 1.35 along b and 0.64 along c.", "The heat capacity is 1.31 MJ/(m³ K). In displacements as large as classical thermal motion's, the cubic forces are 22% of the harmonic ones. The strongest bonds set that figure, which says little of a loosely held atom. Over all the modes, most of which carry little heat, the phonons' widths are on average 10.6% of their frequencies, and would be 5.7% without four-phonon scattering. Four-phonon collisions make 23% of the scattering of those that carry the heat.", "Half of the heat is carried by phonons below 39 cm⁻¹, and nine tenths below 130, in a spectrum that reaches 394. Half is carried by free paths of over 13 nm, in modes that hold 0.96% of the heat capacity. Half is carried by phonons that are faster than 2.1 km/s, and half by those that live longer than 5.5 ps. These medians follow whichever modes still carry the heat, so more scattering can raise them. Those figures are of the mean over directions. In the worst one, half of the heat is carried by modes that hold 0.12% of the heat capacity, and the carriers' velocities have a median component that way of 1.7 km/s, and their lifetimes a median of 9.8 ps. In the best, those are 1.1%, 1.8 km/s and 3.7 ps.", "By frequency, in steps of 25 cm⁻¹ from zero, the shares of the heat are 32, 29, 14, 9, 4, 2, 1, 1 and 1%, with 5% above 225. By branch, counted from the lowest at each wavevector, the first 6 carry 29, 22, 18, 4, 3 and 4%, and the other 15 together 20%.", "These are the 8 modes with the largest shares of the heat on this mesh of 1,350 wavevectors, each with its number of equivalent wavevectors, its frequency, speed and lifetime, and their joint share: branch 1 at q = (0, 1/15, 0), ×2, 9 cm⁻¹, 2.1 km/s, 200 ps, 3.9%; branch 1 at q = (1/15, 0, 0), ×2, 9 cm⁻¹, 2.1 km/s, 150 ps, 3.2%; branch 3 at q = (0, 1/15, 0), ×2, 19 cm⁻¹, 4.1 km/s, 39 ps, 3.0%; branch 1 at q = (0, 0, 1/3), ×2, 13 cm⁻¹, 1.9 km/s, 97 ps, 2.5%; branch 1 at q = (1/15, 1/15, 0), ×4, 13 cm⁻¹, 2.1 km/s, 65 ps, 2.5%; branch 2 at q = (0, 0, 1/3), ×2, 13 cm⁻¹, 2.0 km/s, 85 ps, 2.3%; branch 3 at q = (1/15, 1/15, 1/3), ×8, 34 cm⁻¹, 3.7 km/s, 6.7 ps, 1.6%; branch 2 at q = (1/15, 0, 1/3), ×4, 19 cm⁻¹, 2.5 km/s, 23 ps, 1.6%. The modes nearest Γ also stand for the longer waves that the mesh misses, so their shares, and those of the lowest frequencies, depend on the mesh. The four-phonon rates are sampled at random, so the lifetime and share of a mode that is scattered mostly that way can be far off.", "It would be 44% higher without four-phonon scattering, the same with one isotope of each element, and 1% lower by relaxation times, which treat every collision as resisting the flow. Tunnelling between modes gives 13% of it, or 0.15 W/(m K), which is left out of the shares of the heat above. Our own correction for the longest sound waves, which phono3py's mesh samples poorly, gives 11% of the conductivity. In grains of 100 nm, whose walls scatter every phonon, it is 0.88 W/(m K), or 79% as much. That includes 0.15 W/(m K) of tunnelling, which was calculated again with the walls' scattering added to the modes' widths. Of the heat in those grains, tunnelling aside, half is carried below 49 cm⁻¹ and nine tenths below 165, and the lowest three branches carry 59%. With tunnelling, the conductivity within such a grain is 1.14 W/(m K) along a, 1.05 along b and 0.46 along c. Tunnelling isn't calculated again for the mean values without four-phonon scattering and with one isotope of each element, but is held at 0.15 W/(m K).", "By the fitted force constants, the lowest optical mode at Γ is 57 cm⁻¹, moving the atoms mostly along b, with 51% of its kinetic energy on Ba and 49% on Sb; and the lowest mode of the waves that double the cell, at the zone-boundary point q = (0, 0, 1), is 29 cm⁻¹, moving the atoms mostly along a, with 40% of its kinetic energy on Sb, 35% on Ba and 16% on Sr. Under 40 cm⁻¹ the fit can be off by tens of cm⁻¹, and can hide a weak instability. A mode can be low because its atoms are heavy, so these shares needn't show which atom is held most loosely.", "At 600 K its phonons are strongly damped. Heat then also shifts their frequencies, which is left out, and can change the value by a third or more.", "A separate calculation of its harmonic spectrum, by frozen waves, found no imaginary mode at its own wavevectors."]}, "run_times": {"this_property": ["Drawing of randomly displaced supercells: 1 s on 4 vCPUs (AMD EPYC).", "r²SCAN+rVV10 single point, 120 runs: from 6 s (28 atoms, 2×2×2 k-mesh) to 17 s (35 atoms, 8 k-points) on 16 vCPUs (AMD EPYC), summing to 21 min.", "r²SCAN+rVV10 single point, 32 runs (21 atoms, 12 k-points): 20 to 24 s each on 4 vCPUs (AMD EPYC), summing to 12 min.", "r²SCAN DFPT permittivity and Born charges with their ground state (7 atoms, 240 k-points, further k-points of its own for the field's response): 49 s on 16 vCPUs (AMD EPYC).", "phono3py and FourPhonon, phonon Boltzmann transport with three-phonon scattering and randomly sampled four-phonon processes, after a fit of force constants to given forces (7 atoms, 1,350 three-phonon q-points): 4.4 min on 16 vCPUs (AMD EPYC).", "Together these used 7.7 vCPU-hours."]}}